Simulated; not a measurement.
{"formula": "Cs2PdSb2", "space_group": "Cmcm", "property": "effective masses", "method": {"name": "r²SCAN+rVV10 without spin–orbit coupling or phonons, as the bare bands' conductivity masses, averaged over each edge's carriers at 300 K", "program": "The DFT code and BoltzTraP2 26.3.1", "known_error": "In our tests against HSE06 with spin–orbit coupling, r²SCAN's mean masses were 8% off for the electrons of 12 semiconductors and 13% off for the holes of nine, which were mostly too light."}, "notes": ["A carrier's mass is the harmonic mean over directions.", "The distance to the next band is the least at one k-point, among the states within 0.1 eV of the edge.", "Spin–orbit coupling splits a degenerate valence top, and can make the holes' density-of-states mass lighter.", "Coordinates of k are in the reciprocal axes of the conventional cell.", "The remaining notes are on the crystal's structure and ground state.", "Without spin–orbit coupling, a narrow gap in r²SCAN+rVV10 of a compound of Sb, Te, Hg or Tl can be too wide as well as too narrow."], "structure": {"cell": {"a": 7.532, "b": 15.06, "c": 6.772}, "sites": [["Cs", "4c", 0, 0.1988, 0.25], ["Cs", "4c", 0, 0.6036, 0.25], ["Pd", "4a", 0, 0, 0], ["Sb", "8g", 0.1851, 0.8992, 0.25]], "relaxed_in": "r²SCAN+rVV10", "starting_structure": "a calculated one from the Materials Project"}, "values": {"electron_mass_mₑ": 0.7, "electron_masses_by_direction_mₑ": {"along a": 0.43, "along c": 0.82, "along b": 1.4}, "electron_density_of_states_mass_mₑ": 1.8, "effective_density_of_conduction_states_at_300_K_per_cm3": 5.8e+19, "conduction_bottom_at": "near k = (0.55, 0, 0.32)", "distance_to_the_next_conduction_band_eV": 0.19, "hole_mass_mₑ": 1.5, "hole_masses_by_direction_mₑ": {"along c": 0.89, "along a": 1.5, "along b": 5.9}, "hole_density_of_states_mass_mₑ": 3.6, "effective_density_of_valence_states_at_300_K_per_cm3": 1.7e+20, "valence_top_at": "zone-boundary point k = (0, 0, 0.5)", "distance_to_the_next_valence_band_eV": 0.0}, "ground_state": {"method": "r²SCAN+rVV10", "program": "dft", "energy_above_hull_meV_per_atom": 0, "magnetic_order": "none"}, "notes_on_the_results": {"notes": ["Two bands meet at the valence top."]}, "run_times": {"this_property": ["r²SCAN+rVV10 single point with band energies, 2 runs (10 atoms, 36 k-points): 10 s (bands at 2 k-points) and 17 s (bands at 32 k-points) on 4 vCPUs (AMD EPYC).", "r²SCAN+rVV10 single point with band energies, 5 runs (10 atoms, 36 k-points): from 15 s (bands at 187 k-points) to 21 s (bands at 320 k-points) on 16 vCPUs (AMD EPYC), summing to 89 s.", "BoltzTraP2, band interpolation and Boltzmann transport (10 atoms, 6 bands, 677 irreducible k-points): 17 s on 4 vCPUs (Intel Xeon).", "Together these used 27 vCPU-minutes."]}}